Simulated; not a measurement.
{"formula": "TlSe", "space_group": "I4/mcm", "property": "relaxed structure and ground state", "method": {"name": "BEEF-vdW", "program": "VASP 6.6.1", "in_general": "The crystal is relaxed with density functional theory in VASP, a plane-wave PAW code, using BEEF-vdW, a nonlocal van der Waals functional that was trained on molecules, solids and surfaces, with spin. DFT starts from a learned potential's guess (PET-MAD or PET-OMat) where that lies near the starting structure, and from the starting structure too where the guess goes far. A few collinear magnetic orders are tried wherever a moment survives, and the relaxation keeps the starting symmetry unless such an order lowers it. All this is at 0 K, for perfectly ordered crystals, without zero-point energy, spin–orbit coupling or a Hubbard U. VASP gives the energies, forces and stresses, and our own optimiser moves the atoms and the cell, with the stress corrected for the finite cutoff.", "caveats": ["Spin–orbit coupling, which is left out, may narrow or close this gap. In our tests on 202 insulators with thallium, pooled over methods from PBE and r²SCAN to hybrids and G₀W₀, it took 0.15 eV off the gap in the median, and up to 1.0."]}, "values": {"volume_Å3_per_atom": 31.45, "density_g_per_cm3": 7.48, "formation_energy_eV_per_atom": -0.285, "band_gap_eV": 0.28, "least_direct_gap_eV": 0.84, "magnetic_order": "none"}, "structure": {"cell": {"a": 8.336, "c": 7.242}, "sites": [["Tl", "4a", 0, 0, 0.25], ["Tl", "4b", 0, 0.5, 0.25], ["Se", "8h", 0.1768, 0.6768, 0]], "relaxed_in": "BEEF-vdW", "starting_structure": "a measured one from the Crystallography Open Database", "before_relaxation": {"space_group": "I4/mcm", "cell": {"a": 8.02, "c": 6.971}, "sites": [["Tl", "4a", 0, 0, 0.25], ["Tl", "4b", 0, 0.5, 0.25], ["Se", "8h", 0.1784, 0.6784, 0]]}}, "measured": ["Measured at an unlisted temperature: a = 8.020 Å and c = 6.971 Å (Bradtmöller et al., Zeitschrift für anorganische und allgemeine Chemie 620, 1073, 1994; COD 1523293). The relaxed volume is 12.2% larger. In the measured cell, the relaxed fractional coordinates put every atom within 0.02 Å of its measured place."], "notes_on_the_results": {"notes": ["Relaxed TlSe: space group I4/mcm, 8 atoms in the primitive cell, 31.45 Å³ per atom, 7.48 g/cm³", "Neighbours: Tl1 has 8 Se at 3.57 Å and 2 Tl at 3.62 Å. Tl2 has 4 Se at 2.76 Å [TlSe₄ tetrahedron, angles 98 to 115°]. Se has 6 Tl (2 at 2.76 and 4 at 3.57 Å, the nearest two 82° apart).", "Formation energy: −0.285 eV per atom, from hcp Tl (space group P6_3/mmc) and trigonal Se (space group P3_121).", "Magnetism: no moments survive from a start with parallel spins.", "Band gap (BEEF-vdW): 0.28 eV, indirect, from the zone-boundary point k = (1, 0, 0) to a point near k = (0.5, 0.5, 0.26). The least direct gap is 0.84 eV, at a point near k = (0.5, 0.5, 0.23). Spin–orbit coupling, which is left out, may narrow or close this gap. In our tests on 202 insulators with thallium, pooled over methods from PBE and r²SCAN to hybrids and G₀W₀, it took 0.15 eV off the gap in the median, and up to 1.0. Here k is in the reciprocal axes of the conventional cell."]}, "run_times": {"this_calculation": ["VASP, BEEF-vdW single point (8 atoms, 3×3×3 k-mesh, spin-polarised, light settings): 3.0 min on 16 vCPUs (AMD EPYC).", "The learned potential PET-OMat, finite-difference Hessian to precondition DFT's relaxation, 3 runs (8 atoms): 10 s each on 4 vCPUs (AMD EPYC), summing to 30 s.", "VASP, BEEF-vdW relaxation, 3 runs (8 atoms, 3 steps): from 1.8 min (45 k-points) to 2.1 min (72 k-points) on 16 vCPUs, summing to 5.8 min.", "VASP, BEEF-vdW single point with band energies (8 atoms, 72 k-points, bands at 95 k-points): 1.9 min on 16 vCPUs (AMD EPYC).", "Together these used 2.9 vCPU-hours."]}}